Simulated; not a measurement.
{"formula": "La3Ni2RhSn3", "space_group": "P-62m", "property": "Mössbauer parameters", "of": {"nucleus": "119Sn"}, "method": {"name": "r²SCAN", "program": "dft", "known_error": "In our tests its isomer shifts missed 27 measured ones by 0.12 mm/s on average, and its splittings were typically a quarter off, and too large for tin(II)."}, "notes": ["The parameters are for atoms at rest. Velocities are for the γ ray of 23.87 keV. The splitting has the sign of eQVzz, for the excited level's tabulated quadrupole moment Q of −132 mb (Stone, IAEA, INDC(NDS)-0833, 2021).", "The isomer shift is against CaSnO₃ or SnO₂, from the density at the nucleus by a straight line that is fitted to the measured shifts of 27 sites. How well it ranks similar crystals hasn't been tested.", "Spin–orbit coupling is left out, which can move the gradients at and beside Sn. In our tests it moved some heavy elements' by next to nothing, and Bi's in Bi₂Se₃ by over half."], "structure": {"cell": {"a": 7.47, "c": 4.191}, "sites": [["La", "3f", 0.4181, 0, 0], ["Ni", "2d", "1/3", "2/3", 0.5], ["Rh", "1a", 0, 0, 0], ["Sn", "3g", 0.7514, 0, 0.5]], "relaxed_in": "r²SCAN", "starting_structure": "a calculated one from the Open Quantum Materials Database"}, "values": {"sites": {"Sn": {"isomer_shift_mm_per_s": 1.78, "quadrupole_splitting_mm_per_s": -0.87, "Vzz_1e21_V_per_m2": 9.49, "asymmetry": 0.8, "Vzz_axis": "at right angles to c"}}}, "ground_state": {"method": "r²SCAN", "program": "dft", "energy_above_hull_meV_per_atom": 13, "magnetic_order": "none"}, "notes_on_the_results": {"notes": ["By Löwdin's projections, Sn's valence shell holds 1.34 s and 2.90 p electrons, of which the p orbital along the axis of Vzz holds 0.88 electrons, and the two across it 1.01 each on average. These counts move charge from anions to cations, so they compare only between sites with like neighbours, and to about 0.03 electron. In our tests an imbalance of under 0.2 electron followed the gradient poorly. In a few test crystals an s electron was worth about +3.6 mm/s of shift, and a p electron −0.4."]}, "run_times": {"this_property": ["r²SCAN single point with electric field gradients (9 atoms, 2,420 k-points): 33 s on 16 vCPUs (AMD EPYC).", "r²SCAN single point with electric field gradients (9 atoms, 1,215 k-points): 44 s on 4 vCPUs (AMD EPYC).", "r²SCAN single point (9 atoms, 588 k-points): 35 s on 4 vCPUs (AMD EPYC).", "Together these used 14 vCPU-minutes."]}}